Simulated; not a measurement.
{"formula": "BaPdO3", "space_group": "P6_3mc", "property": "Seebeck coefficient against doping and temperature", "of": {"carriers": "holes"}, "method": {"name": "Boltzmann equation at a constant relaxation time, on HSE06's bands with spin–orbit coupling, as our own script fitted them to its levels and r²SCAN's", "program": "The DFT code and BoltzTraP2 26.3.1", "known_error": "In our only tests with gaps over 1 eV in r²SCAN, on three oxides and TiCoSb, whose gaps reach 2.2 eV, it fell short of all 14 measured coefficients, typically by a third."}, "notes": ["BoltzTraP2 interpolated the bands from 119 k-points that symmetry leaves distinct, and misses further points near the edges by about 4 meV.", "Each mass is that of one parabolic band with as many holes and the same conductivity or Seebeck coefficient.", "The values without an axis are for grains of all orientations side by side.", "While one sign of carrier conducts, the coefficient depends on how the relaxation time changes with energy, and not on its length. The second set of values has scattering in proportion to the density of states, which in doped crystals missed measurements by more, nearly always falling short, and sometimes had the wrong sign.", "Doping only moves the Fermi level in the static crystal's bands, which is crude at 10²¹ per cm³. Phonon drag and polarons are left out, and whether the crystal can be so doped or so heated isn't calculated.", "The remaining notes are on the crystal's structure and ground state.", "In our tests on compounds of Rh, Ir, Pd, Pt or Au with oxygen or a halogen, the gap in r²SCAN was typically 30 to 50% narrower than HSE06's, which may itself be too wide."], "caution": "Some of these results are doubtful; see the notes after them.", "structure": {"cell": {"a": 5.72, "c": 5.326}, "sites": [["Ba", "2b", "1/3", "2/3", 0], ["Pd", "2a", 0, 0, 0.1528], ["O", "6c", 0.1525, 0.8475, 0.401]], "relaxed_in": "r²SCAN", "starting_structure": "a calculated one from the Open Quantum Materials Database"}, "values": {"net_doping_per_cm3": [1e+18, 1e+19, 1e+20, 1e+21], "seebeck_coefficient_microvolt_per_K": {"300 K": [767, 568, 370, 170], "600 K": [815, 617, 418, 218], "900 K": [841, 642, 444, 244]}, "seebeck_coefficient_with_scattering_by_density_of_states_microvolt_per_K": {"300 K": [774, 576, 378, 182], "600 K": [828, 629, 430, 230], "900 K": [845, 647, 448, 247]}, "seebeck_coefficient_by_axis_microvolt_per_K": {"a": {"300 K": [755, 557, 358, 158], "600 K": [803, 605, 406, 207], "900 K": [832, 634, 435, 236]}, "c": {"300 K": [770, 572, 373, 173], "600 K": [818, 620, 421, 221], "900 K": [843, 644, 446, 246]}}, "conductivity_over_relaxation_time_1e18_per_ohm_m_s": {"300 K": [0.0069, 0.069, 0.69, 6.8], "600 K": [0.0066, 0.066, 0.66, 6.5], "900 K": [0.0062, 0.062, 0.62, 6.2]}, "conductivity_over_relaxation_time_by_axis_1e18_per_ohm_m_s": {"a": {"300 K": [0.0023, 0.023, 0.23, 2.1], "600 K": [0.002, 0.02, 0.2, 1.9], "900 K": [0.0018, 0.018, 0.18, 1.7]}, "c": {"300 K": [0.016, 0.16, 1.6, 16], "600 K": [0.016, 0.16, 1.6, 16], "900 K": [0.015, 0.15, 1.5, 15]}}, "fermi_level_below_the_valence_band_top_eV": {"300 K": [-0.18, -0.12, -0.06, 0.01], "600 K": [-0.39, -0.27, -0.15, -0.02], "900 K": [-0.62, -0.44, -0.26, -0.07]}, "conductivity_mass_in_electron_masses": {"300 K": [4.1, 4.1, 4.1, 4.2], "600 K": [4.3, 4.3, 4.3, 4.4], "900 K": [4.5, 4.5, 4.5, 4.6]}, "seebeck_mass_in_electron_masses": {"300 K": [8.3, 8.3, 8.2, 7.4], "600 K": [6.0, 6.0, 6.0, 5.6], "900 K": [4.9, 4.9, 4.9, 4.6]}, "highest_power_factor_over_relaxation_time_1e10_W_per_m_K2_s": {"300 K": 20, "600 K": 31, "900 K": 37}, "doping_at_that_power_factor_per_cm3": {"300 K": 9e+20, "600 K": 1e+21, "900 K": 1e+21}, "seebeck_coefficient_at_that_power_factor_microvolt_per_K": {"300 K": 177, "600 K": 218, "900 K": 244}, "gap_of_these_bands_eV": 3.32}, "ground_state": {"method": "r²SCAN", "program": "dft", "energy_above_hull_meV_per_atom": 16, "magnetic_order": "none"}, "notes_on_the_results": {"notes": ["The bands are r²SCAN's, corrected by a fit to HSE06's own levels at 40 k-points. Near the edges the fit misses a point that is left out of it by about 7 meV, on average.", "The bands have a gap of 3.32 eV, against a gap of 1.96 eV in r²SCAN with spin–orbit coupling.", "Within 0.3 eV of their top, the valence bands have maxima at Γ (one valley), at Γ (one valley, 0.05 eV lower) and at K (2 valleys, in one spin–orbit branch, 0.30 eV lower). Valleys with a barrier of under 15 meV between them count as one. Where the coupling parts the spins, a valley that is named for a point may lie beside it.", "The highest power factor is sought among the dopings of 10¹⁷ to 10²¹ per cm³ that give the coefficient the carriers' own sign, and leave the Fermi level within 0.5 eV of the gap. At 600 and 900 K it is still rising at one of those limits.", "The remaining notes are on the crystal's structure and ground state.", "The crystal lies 16 meV per atom above another structure of this formula, one built by analogy with a form of BaMnO₃, in space group P6_3cm."]}, "run_times": {"this_property": ["r²SCAN+SOC single point with band energies, 3 runs (10 atoms, 80 k-points): from 9 s (bands at 51 k-points) to 32 s (bands at 80 k-points) on 16 vCPUs, summing to 62 s.", "r²SCAN+SOC single point with band energies (10 atoms, 80 k-points, bands at 9 k-points): 23 s on 4 vCPUs (Intel Xeon).", "Gaussian-process model of a hybrid's correction to the bands, 3 runs: 1 to 2 s each on 4 vCPUs (Intel Xeon), summing to 5 s.", "HSE06+SOC single point with band energies, 2 runs (10 atoms, 36 k-points, light settings): 3.1 min (bands at 13 k-points) and 3.9 min (bands at 18 k-points) on 16 vCPUs (Intel Xeon).", "BoltzTraP2, band interpolation and Boltzmann transport (10 atoms, 24 bands, 119 irreducible k-points): 8 s on 4 vCPUs (Intel Xeon).", "BoltzTraP2, band interpolation and search for valleys (10 atoms, 24 bands, 119 irreducible k-points): 2 s on 4 vCPUs (Intel Xeon).", "Together these used 2.2 vCPU-hours."]}}